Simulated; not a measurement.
{"formula": "RbSnSbTe3", "space_group": "P2_1/m", "property": "refractive index and optical absorption", "method": {"name": "r²SCAN+rVV10 by independent particles, moved to HSE06's gap, without excitons, local fields, phonons or spin–orbit coupling", "program": "dft", "known_error": "In our tests on 54 crystals with direct gaps over 1.2 eV, it missed the refractive index measured below the gap by 3% on average, while Abbe numbers were about a quarter too high, and absorption near the edge was often only half the measured."}, "notes": ["If p, d or f levels of Sb and Te form a band edge, spin–orbit coupling mixes them, which can brighten a weak or forbidden transition, though not one that parity forbids, and can shrink the spread between polarisations.", "The onsets share the error of HSE06's gap. In our tests on 150 semiconductors to which it gave 1 to 4 eV, HSE06 missed the measured gap by 0.3 eV on average, and was up to about 1 eV too narrow in ionic ones.", "Coordinates of k are in the reciprocal axes of the conventional cell.", "The remaining notes are on the crystal's structure and ground state.", "Without spin–orbit coupling, a narrow gap in r²SCAN+rVV10 of a compound of Sb, Te, Hg or Tl can be too wide as well as too narrow.", "With spin–orbit coupling a gap in r²SCAN+rVV10 is usually too narrow, so it needn't be nearer the real one than the gap without."], "caution": "Some of these results are doubtful; see the notes after them.", "structure": {"cell": {"a": 9.381, "b": 4.382, "c": 11.751, "beta": 109.91}, "sites": [["Rb", "2e", 0.2266, 0.25, 0.275], ["Sn", "2e", 0.1282, 0.25, 0.5524], ["Sb", "2e", 0.6337, 0.25, 0.1536], ["Te", "2e", 0.1192, 0.25, 0.7935], ["Te", "2e", 0.6076, 0.25, 0.8968], ["Te", "2e", 0.6501, 0.25, 0.4289]], "relaxed_in": "r²SCAN+rVV10", "starting_structure": "a calculated one from the Alexandria database"}, "values": {"refractive_index_at_long_wavelengths": 3.65, "electronic_permittivity": 13.3, "refractive_index_at_589_nm": 4.2, "refractive_index_at_589_nm_by_polarisation": {"at 34° from c": 3.79, "along b": 4.62, "at 54° from a": 4.35}, "birefringence_at_long_wavelengths": 0.982, "birefringence_at_589_nm": 0.836, "abbe_number": null, "onset_of_direct_absorption_at_1_per_μm_eV": 1.12, "onset_above_band_gap_eV": 0.1, "onset_of_direct_absorption_at_10_per_μm_eV": 1.42, "direct_absorption_at_589_nm_per_μm": 25, "efficiency_of_an_ideal_solar_cell_0.5_μm_thick_by_direct_absorption_percent": 28.9}, "ground_state": {"method": "r²SCAN+rVV10", "program": "dft", "energy_above_hull_meV_per_atom": 12, "magnetic_order": "none"}, "notes_on_the_results": {"notes": ["Every transition is moved up by 0.19 eV, which makes the least direct gap 1.07 eV, as in HSE06. The band gap in HSE06 is 1.02 eV, and without phonons nothing is absorbed between the two.", "The transition across r²SCAN+rVV10's least direct gap, at a point near k = (0.02, 0, −0.17), is weak: its Kane energy 2|p|²/m is 0.98 eV, as a mean over polarisations. The first transition at that point whose mean Kane energy is 1 eV or more lies 0.54 eV higher.", "Some polarisation reaches 1 per μm at 1.08 eV, and at 1.54 eV all of them do, a spread of 0.47 eV. The first polarisation lies at 33° from a and the last at 15° from c, 89° apart.", "Up to 8 eV, the mean ε₂, smoothed by 0.1 eV, has peaks of 20 at 3.2 eV and 3.5 at 7.4 eV.", "Light of 589 nm lies above the direct gap, so the index there is the real part of a complex one, which we haven't tested and which can change fast with the wavelength. The mean index rises by 0.1613 from 656 to 486 nm, for an Abbe number of 19.9, which doesn't count, since the crystal absorbs at or near those wavelengths.", "Sunlight (AM1.5G) offers 47.1 mA/cm² above the band gap of 1.02 eV, of which a film 500 nm thick on a mirror, with no reflection at its front, absorbs 43.2 by direct transitions. With only the radiative loss of a perfect absorber with that gap, a film's efficiency would be 28.9%.", "Spin–orbit coupling, which is left out, narrows the least direct gap by 0.13 eV, and may move the onsets by as much."]}, "run_times": {"this_property": ["HSE06 single point with band energies (12 atoms, 48 k-points, bands at 4 k-points): 16 s on 32 vCPUs (AMD EPYC).", "r²SCAN+rVV10 single point with independent-particle optics (12 atoms, 72 k-points, 163 bands, k·p interpolation between the k-points): 53 s on 16 vCPUs (Intel Xeon).", "r²SCAN+rVV10 single point with independent-particle optics (12 atoms, 72 k-points, 1 k-point for the optics, 21 empty bands): 20 s on 16 vCPUs (Intel Xeon).", "Together these used 28 vCPU-minutes."]}}